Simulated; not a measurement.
{"formula": "PbS", "space_group": "Fm-3m", "property": "a dopant's or impurity's charge states, levels and formation energy", "of": {"defect": "Hf on Pb's site"}, "series": ["Guests on Pb's site in PbS (Fm-3m)", "Hf on Pb's site in different crystals"], "results": {"r²SCAN+rVV10": {"method": {"name": "r²SCAN+rVV10 supercell at one k-point, searched from several starting structures in PBEsol, corrected for its size, and set against HSE06's band edges, with the energies of the states that are stable or nearly so from a larger supercell of 128 atoms at four k-points", "program": "VASP 6.6.1 for the supercells and the alignment of the band edges, and our DFT code for the host's permittivities, gap in HSE06 and competing phases, with our own scripts for the search, the relaxations and the size correction", "known_error": "As it's run here, against 33 measured levels of 4d and 5d metals on a site (21 in Si or Ge), this method was 0.18 eV off on average, or 14% of the gap (35% at worst), and mostly too high, where guessing mid-gap is 26% off. Any that it didn't find in the gap (5) count as at its edge. That passed our mark. For impurities of all sorts it missed our pass mark in Ge, since it lacked over a fifth of the levels and it often mistook the change from one guest to another: 29 levels were 24% of the gap off on average, and mostly too high. The tests of the method as it's run here weren't blind: the calculation, and our rules for which values count, were refined after results on those cases had been seen, though nothing was fitted to them. Formation energies were checked only for 8 interstitial 3d metals in Si, and were 0.43 eV (16%) from measured ones on average, and mostly too low.", "formation_energies": "They are VASP's, all raised by 0.03 eV, which is our DFT code's difference from it on single points at a charge of +2, each with its own elements. That is because VASP's PAW files here are lighter."}, "values": {"host_band_gap_in_HSE06_eV": 0.8, "stable_charges": [2, 1, 0], "further_charges_may_be_stable": true, "transition_levels": [{"charges": "+2/+1", "rests_on": "a hydrogen-like model with r²SCAN's band mass", "above_valence_band_eV": 0.8, "below_conduction_band_eV": 0.0, "kind": "shallow donor"}, {"charges": "+1/0", "rests_on": "a hydrogen-like model with r²SCAN's band mass", "above_valence_band_eV": 0.8, "below_conduction_band_eV": 0.0, "kind": "shallow donor"}], "formation_energy_with_fermi_level_at_valence_band_top_eV": {"+2": -0.96, "+1": -0.16, "0": 0.64}, "formation_energy_with_fermi_level_in_mid_gap_eV": -0.15, "growth_for_these_energies": {"favours_the_defect": "most", "chemical_potentials_from_elements_at_0_K_eV": {"Hf": -2.83, "Pb": 0.0}, "in_equilibrium_with": ["elemental Pb", "solid PbHfS₃ from the Materials Project"]}}, "bader_charges": {"method": "Bader's partition of r²SCAN+rVV10's density in our DFT code, on VASP's structures and spins, in units of e. They are usually much smaller than formal charges.", "by_the_cell's_charge": {"+2": {"guest": 2.25, "atom_that_it_replaces": 1.06, "nearest_neighbours": [{"element": "S", "count": 6, "mean_charge": -1.11, "in_the_perfect_crystal": -1.06}]}}}, "second_code": {"method": "Our DFT code repeated the stable states in r²SCAN+rVV10 as single points on VASP's structures and spins, with its own PAW files and its own energies of the elements. It then searched each for a lower electronic state, with the spin free and the atoms held. The structures, the band edges, any change in a larger supercell and any hydrogen-like estimate are taken from the first calculation, so those aren't checked.", "formation_energy_from_the_elements_in_mid_gap": {"VASP_eV": -3.02, "dft_eV": -2.98, "difference_as_percent": 1.1}, "search_by_charge": {"+2": "It found no state more than 0.05 eV lower."}}}, "HSE06": {"method": {"name": "HSE06 supercell at one k-point, with the atoms relaxed from where r²SCAN+rVV10 left them after a search in PBEsol, and corrected for its size, with r²SCAN+rVV10's changes of energy in a larger supercell of 128 atoms at four k-points", "program": "Our DFT code, after the semilocal runs in VASP 6.6.1, with our own scripts for the search, the relaxations and the size correction", "known_error": "As it's run here, against 33 measured levels of 4d and 5d metals on a site (21 in Si or Ge), this method was 0.12 eV off on average, or 10% of the gap (32% at worst), and mostly too high, where guessing mid-gap is 26% off. Any that it didn't find in the gap (6) count as at its edge. That passed our mark. For impurities of all sorts it missed our pass mark in Ge, since it lacked over a fifth of the levels and it often mistook the change from one guest to another: 30 levels were 24% of the gap off on average, and mostly too high. The tests of the method as it's run here weren't blind: the calculation, and our rules for which values count, were refined after results on those cases had been seen, though nothing was fitted to them."}, "values": {"host_band_gap_eV": 0.8, "stable_charges": [2, 1, 0], "further_charges_may_be_stable": true, "transition_levels": [{"charges": "+2/+1", "rests_on": "a hydrogen-like model with r²SCAN's band mass", "above_valence_band_eV": 0.8, "below_conduction_band_eV": 0.0, "kind": "shallow donor"}, {"charges": "+1/0", "rests_on": "a hydrogen-like model with r²SCAN's band mass", "above_valence_band_eV": 0.8, "below_conduction_band_eV": 0.0, "kind": "shallow donor"}]}}, "DD-RSH-CAM": {"method": {"name": "DD-RSH-CAM supercell at one k-point, with the atoms relaxed from where r²SCAN+rVV10 left them after a search in PBEsol, and corrected for its size, with r²SCAN+rVV10's changes of energy in a larger supercell of 128 atoms at four k-points", "program": "Our DFT code, after the semilocal runs in VASP 6.6.1, with our own scripts for the search, the relaxations and the size correction", "known_error": "As it's run here, against 31 measured levels of 4d and 5d metals on a site (21 in Si or Ge), this method was 0.17 eV off on average, or 13% of the gap (32% at worst), and mostly too high, where guessing mid-gap is 25% off. Any that it didn't find in the gap (6) count as at its edge. That passed our mark. It gave no value for 2 more. For impurities of all sorts it missed our pass mark in Ge, since it lacked over a fifth of the levels and it often mistook the change from one guest to another: 30 levels were 23% of the gap off on average, and mostly too high. The tests of the method as it's run here weren't blind: the calculation, and our rules for which values count, were refined after results on those cases had been seen, though nothing was fitted to them."}, "values": {"host_band_gap_eV": 0.59, "stable_charges": [2, 1, 0], "further_charges_may_be_stable": true, "transition_levels": [{"charges": "+2/+1", "rests_on": "a hydrogen-like model with r²SCAN's band mass", "above_valence_band_eV": 0.59, "below_conduction_band_eV": 0.0, "kind": "shallow donor"}, {"charges": "+1/0", "rests_on": "a hydrogen-like model with r²SCAN's band mass", "above_valence_band_eV": 0.59, "below_conduction_band_eV": 0.0, "kind": "shallow donor"}]}}}, "agreement": "The functionals r²SCAN+rVV10, HSE06 and DD-RSH-CAM agree that this defect can turn positive (a donor level), and that it is stable at a charge of +2, +1 and 0. A level counts here however deep it is, and needn't dope the crystal. Further charges may be stable in each. Of the levels that can be compared, (+2/+1) differs most: r²SCAN+rVV10, HSE06 and DD-RSH-CAM make it shallow by the same hydrogen-like model, and differ by under 1% of the gap. These results aren't independent: the hybrids start from r²SCAN+rVV10's structures and spins, or from each other's, and try no other charge, and r²SCAN+rVV10 takes HSE06's band edges.", "formation_energy_from_the_elements_in_mid_gap": {"about": "The guest comes from its element at 0 K, and any atom that it replaces returns to its own, so no compound limits their chemical potentials. The Fermi level is in the middle of HSE06's gap, and each method has its own lowest charge there. The elements have r²SCAN's structures and magnetic orders in each method, but for weak moments and moves worth under 0.05 eV, and any change that r²SCAN found in a larger supercell is added in each. Unless it's noted otherwise, the r²SCAN and rev-vdW-DF2 values are VASP's, shifted by our DFT code's difference from it on single points in r²SCAN. The HSE06 value comes from the same code and supercells as its levels, with no dispersion forces. The rev-vdW-DF2 value comes from single points in VASP on r²SCAN's structures and spins, at each charge within 0.5 eV of the lowest in r²SCAN. HSE06's and rev-vdW-DF2's formation energies haven't been checked against measurements. HSE06's value rests on elemental Hf, and a hybrid is poorly suited to a metal with partly filled d bands.", "r²SCAN+rVV10": {"program": "VASP, shifted towards our DFT code", "charge": 2, "energy_eV": -2.98}, "HSE06": {"program": "our DFT code", "charge": 2, "energy_eV": -3.22, "by_charge_with_fermi_level_at_valence_band_top_eV": {"+2": -4.02}}, "rev-vdW-DF2": {"program": "VASP, shifted towards our DFT code", "charge": 2, "energy_eV": -2.66}, "agreement": {"on_the_sign": "they agree", "spread_eV": 0.56, "spread_as_percent_of_the_mean_size": 19}}, "explaining_quantities": {"about": "These are for the first supercell, and the charges that came out stable, except those whose energy is only an estimate. Each functional relaxes from the last one's structure, and stops once it's predicted to gain under 8 meV more (16 in r²SCAN, after its first step), so distances may be a few hundredths of an Å off its own minimum, or still the last one's. One k-point can split bonds that should be equal, by as much as 6% for a soft centre in a narrow gap, and so a splitting of that size doesn't show a real distortion. A guest's move off its site may be false too. Orbitals are Kohn–Sham ones at the supercell's one k-point, which misses the band edges, and count from that functional's own valence-band top with no correction for the cell's charge, so they aren't transition levels. The nearest atoms needn't all be bonded.", "host_band_edges_on_r²SCAN+rVV10's_structure_with_the_mean_potentials_aligned": {"r²SCAN+rVV10": {"valence_band_top_eV": 0.0, "conduction_band_bottom_eV": 0.6}, "HSE06": {"valence_band_top_eV": -0.15, "conduction_band_bottom_eV": 0.66}}, "host_static_permittivity_in_r²SCAN_principal_values": [217.1, 217.1, 217.1], "r²SCAN+rVV10": {"moments_and_shares": "within VASP's atomic spheres", "nearest_atoms_of_the_replaced_atom_Å": {"S": [2.97, 2.97, 2.97, 2.97, 2.97, 2.97]}, "by_charge": {"+2": {"no_atom_moved_in_this_functional": true, "nearest_atoms_Å": {"S": [2.56, 2.56, 2.6, 2.6, 2.6, 2.6]}, "guest_off_its_site_Å": 0.0, "largest_move_of_a_host_atom_Å": 0.41, "the_cell's_moment_μB": 0, "highest_filled_orbital": {"eV": -0.47, "percent_on_the_guest": 2}, "lowest_empty_orbital": {"eV": 0.94, "percent_on_the_guest": 3}}}}, "HSE06": {"moments_and_shares": "Hirshfeld's and Voronoi's, in our DFT code", "nearest_atoms_of_the_replaced_atom_Å": {"S": [2.97, 2.97, 2.97, 2.97, 2.97, 2.97]}, "by_charge": {"+2": {"nearest_atoms_Å": {"S": [2.57, 2.58, 2.61, 2.61, 2.61, 2.61]}, "guest_off_its_site_Å": 0.0, "largest_move_of_a_host_atom_Å": 0.4, "the_cell's_moment_μB": 0, "highest_filled_orbital": {"eV": -0.53, "percent_on_the_guest": 1}, "lowest_empty_orbital": {"eV": 1.19, "percent_on_the_guest": 1}}}}, "DD-RSH-CAM": {"moments_and_shares": "Hirshfeld's and Voronoi's, in our DFT code", "nearest_atoms_of_the_replaced_atom_Å": {"S": [2.97, 2.97, 2.97, 2.97, 2.97, 2.97]}, "by_charge": {"+2": {"nearest_atoms_Å": {"S": [2.57, 2.58, 2.61, 2.61, 2.61, 2.61]}, "guest_off_its_site_Å": 0.0, "largest_move_of_a_host_atom_Å": 0.4, "the_cell's_moment_μB": 0, "highest_filled_orbital": {"eV": -0.56, "percent_on_the_guest": 2}, "lowest_empty_orbital": {"eV": 1.0, "percent_on_the_guest": 1}}}}}, "structure": {"host": {"relaxed_in": "r²SCAN+rVV10", "relaxed_by": "our DFT code", "cell": {"a": 5.942}, "sites": [["Pb", "4a", 0, 0, 0], ["S", "4b", 0.5, 0.5, 0.5]], "starting_structure": "a measured one from the Crystallography Open Database"}, "defect_in_r²SCAN+rVV10": {"supercell_vectors_Å": [[8.913, 0.0, -8.913], [0.0, 8.913, -8.913], [8.913, 8.913, 0.0]], "the_16_nearest_atoms_from_the_guest_by_charge_Å": {"+2": [["S", 0.0, 2.56, 0.0], ["S", 0.0, -2.56, 0.0], ["S", -0.01, -0.01, 2.6], ["S", -2.6, 0.0, 0.01], ["S", 2.6, -0.01, -0.01], ["S", 0.01, 0.0, -2.6], ["Pb", 2.96, 2.97, 0.0], ["Pb", 0.0, 2.97, -2.95], ["Pb", 0.0, 2.97, 2.96], ["Pb", 0.0, -2.97, -2.96], ["Pb", -2.96, 2.97, 0.0], ["Pb", -2.97, -2.97, 0.01], ["Pb", 2.97, -2.97, 0.01], ["Pb", 0.0, -2.97, 2.98], ["Pb", -2.99, 0.0, -2.98], ["Pb", 2.99, 0.0, 2.99]]}}}, "notes": {"on all the methods": ["Charges from +2 to 0 were calculated, in a supercell of 54 atoms whose images lie 12.6 Å apart. There, at one mean-value k-point, away from Γ, VASP relaxed 13 defect structures with PBEsol, and then, with r²SCAN+rVV10, the best at each charge that the defect held. A relaxation stops, often at its first step in the second functional, once it is predicted to gain under 4 meV more in the first or 8 meV in the second (16 after its first step), and that gain is counted. One that runs out of steps may have up to 50 meV left. The size correction (after Kumagai and Oba) uses a static permittivity of over 200. Of the structures in PBEsol, 4 began from random distortions, at a charge of +2. Where PBEsol left other forms near the best there, the lowest few were relaxed in r²SCAN+rVV10 too. That stage found no clearly lower state that is counted.", "Only the nearest neighbours are listed, so longer bonds may be left out.", "Every value leaves out spin–orbit coupling, which in r²SCAN+rVV10 narrows the host's gap by 0.48 eV (82%). It is strong in the 5d shell of Hf, so any level or spin that involves that shell is less sure.", "The host was relaxed with its symmetry kept. On a coarser k-mesh that both codes took, VASP's gap with the supercell's PAW files differs from our DFT code's in HSE06 by +0.011 eV (+1.4%), and in DD-RSH-CAM by +0.051 eV (+8.7%). The conduction-band bottom is set by our DFT code's gap, so depths below it from VASP's cells would change by as much against VASP's own.", "DD-RSH-CAM's share of exact exchange comes from the electronic permittivity in r²SCAN, and wasn't made self-consistent. Fitted to the screening in the random-phase approximation on r²SCAN's bands, its inverse range is 1.22 Å⁻¹.", "Spin–orbit coupling closes the host's gap in r²SCAN, or nearly does, and may invert its bands, so that gap's change may understate how far the edges move.", "The search can still miss a lower structure. In 91 settled defects of a random sample, twelve further random starting structures at each charge that they held lowered the least energy at some Fermi level by over 0.1 eV in 11, in r²SCAN's first supercell. The median of those falls was 0.4 eV (17% of the gap), and the largest 1.9 eV. Counting unstable charges too, 27 of 424 states fell by over 0.1 eV. This record's values include no such further random structures.", "To scale any error here, 0.1 eV is 12% of this crystal's gap in HSE06. The tests and other runs of ours that the methods' notes cite mostly used earlier builds of the programs."], "on r²SCAN+rVV10": ["Aligned by the mean electrostatic potential, HSE06's valence-band top lies 0.15 eV below r²SCAN+rVV10's, and its conduction-band bottom 0.06 eV above r²SCAN+rVV10's, whose gap is 0.60 eV with the supercell's settings. Unless it is said below, a deep level stays put while those edges move, so its depth changes by that edge's shift.", "With r²SCAN+rVV10, VASP also relaxed the states that are stable or nearly so in a larger supercell, of 128 atoms whose images lie 16.8 Å apart, and corrected them likewise. That changed their energies by +0.03 eV at +2. In that cell they and the perfect crystal were last relaxed with four k-points in place of one, which by itself changed their energies by up to 0.04 eV. The results include those changes, while the structures are the first cell's. Any other charge takes the change of the nearest one that was repeated. Counting from the valence-band top, the first cell alone gave (+2/+1) shallow, under 0.01 eV from the conduction-band bottom by a hydrogen-like model; (+1/0) shallow, under 0.01 eV from the conduction-band bottom by a hydrogen-like model.", "The level (+2/+1) is shallow: no deeper state of its electron was found by a search that began in PBEsol, and a hydrogen-like model with a calculated band mass of 0.19 free-electron masses binds it by under 0.01 eV. The level (+1/0) is shallow: no deeper state of its electron was found by a search that began in PBEsol, and a hydrogen-like model with a calculated band mass of 0.19 free-electron masses binds it by under 0.01 eV.", "At a charge of +2, it has 6 S at 2.56 to 2.60 Å, where Pb had 6 S at 2.97 Å.", "Where Hf has a partly filled d or f shell, its levels are less sure, since r²SCAN misplaces such a shell. No run was made at a negative charge, since the search stops where PBEsol shows no level of the defect's own for more electrons, so such a state isn't ruled out.", "With the Fermi level less than 0.48 eV above the valence-band top its energy is below zero, so it would form until it had pushed the Fermi level back.", "The chemical potentials rest on energies at 0 K in r²SCAN+rVV10, by our DFT code, of the elements, the host and any competing phases, each relaxed within its symmetry and searched for lower magnetic states in small cells. Those phases were picked from lists of known and predicted crystals by earlier calculations and learned potentials' estimates, so one may have been missed. Unmeasured cells that seem to be only the host with a little of the guest weren't counted."], "on HSE06": ["Our DFT code then relaxed the perfect cell and two of the defect's structures in HSE06, on the same lattice but without dispersion forces. The perfect cell's atoms hardly moved. The valence-band top is the perfect cell's highest level, moved by HSE06's step from its k-point to the true top, and the gap of 0.8 eV is HSE06's by our DFT code.", "At each structure's end our DFT code searched for a lower electronic state, with the net spin free. The atoms were held in that search, so it can miss a state that is lower only once they have moved. For the states that count it found none more than 0.03 eV lower.", "With r²SCAN+rVV10, VASP also relaxed the states that are stable or nearly so in a larger supercell, of 128 atoms whose images lie 16.8 Å apart, and corrected them likewise. That changed their energies by +0.03 eV at +2. In that cell they and the perfect crystal were last relaxed with four k-points in place of one, which by itself changed their energies by up to 0.04 eV. HSE06 wasn't run in that cell, and its energies at those charges are given the same changes. Any other charge takes the change of the nearest one that was repeated.", "As the Fermi level rises through the gap, the defect's charge goes from +2 to +1, then 0. (+2/+1) is shallow: no deeper state of its electron was found, and a hydrogen-like model with a calculated band mass of 0.19 free-electron masses binds it by under 0.01 eV. (+1/0) is shallow: no deeper state of its electron was found, and a hydrogen-like model with a calculated band mass of 0.19 free-electron masses binds it by under 0.01 eV. No negative state was found to be stable in the gap.", "Counting from the valence-band top, the study from r²SCAN+rVV10's energies, in the same gap, has (+2/+1) shallow, under 0.01 eV from the conduction-band bottom by a hydrogen-like model; (+1/0) shallow, under 0.01 eV from the conduction-band bottom by a hydrogen-like model.", "At a charge of +2, it has 6 S at 2.57 to 2.61 Å, where Pb had 6 S at 2.97 Å.", "In HSE06 some of the charge is in a band at a charge of +1, so that state is left out.", "The defect's own relaxation in HSE06 gained 0.00 eV at +2.", "Where Hf has a partly filled d or f shell, its levels are less sure, since its starting structures and spins come from semilocal functionals, and a hybrid too can misplace such a shell. No run was made at a negative charge, since the search stops where PBEsol shows no level of the defect's own for more electrons, so such a state isn't ruled out.", "These further numbers aren't settled. A state at a charge of +1 isn't counted, since some of the charge is in a band. If it is counted, then by HSE06's own states, at +2 and +1, (+2/+1) lies 0.24 eV inside the conduction band. The energy of so spread an electron depends on the cell. At its one k-point, the perfect crystal's lowest empty level lies 0.35 eV above the conduction-band bottom, and the electron gains up to 0.09 eV by exchange with itself.", "A shallow level's depth isn't the hybrid's own, since the model takes the mass and permittivity that the study in r²SCAN used."], "on DD-RSH-CAM": ["Our DFT code then relaxed the perfect cell and two of the defect's structures in DD-RSH-CAM, on the same lattice but without dispersion forces. The perfect cell's atoms hardly moved. The valence-band top is the perfect cell's highest level, moved by DD-RSH-CAM's step from its k-point to the true top, and the gap of 0.6 eV is DD-RSH-CAM's by our DFT code. DD-RSH-CAM's share of exact exchange falls from 100% at short range to 7% at long range, which is the inverse of the crystal's electronic permittivity, and is half way between at 0.4 Å.", "At each structure's end our DFT code searched for a lower electronic state, with the net spin free. The atoms were held in that search, so it can miss a state that is lower only once they have moved. For the states that count it found none more than 0.03 eV lower.", "With r²SCAN+rVV10, VASP also relaxed the states that are stable or nearly so in a larger supercell, of 128 atoms whose images lie 16.8 Å apart, and corrected them likewise. That changed their energies by +0.03 eV at +2. In that cell they and the perfect crystal were last relaxed with four k-points in place of one, which by itself changed their energies by up to 0.04 eV. DD-RSH-CAM wasn't run in that cell, and its energies at those charges are given the same changes. Any other charge takes the change of the nearest one that was repeated.", "As the Fermi level rises through the gap, the defect's charge goes from +2 to +1, then 0. (+2/+1) is shallow: no deeper state of its electron was found, and a hydrogen-like model with a calculated band mass of 0.19 free-electron masses binds it by under 0.01 eV. (+1/0) is shallow: no deeper state of its electron was found, and a hydrogen-like model with a calculated band mass of 0.19 free-electron masses binds it by under 0.01 eV. No negative state was found to be stable in the gap.", "Counting from the valence-band top, the study from r²SCAN+rVV10's energies, in HSE06's gap of 0.8 eV, has (+2/+1) shallow, under 0.01 eV from the conduction-band bottom by a hydrogen-like model; (+1/0) shallow, under 0.01 eV from the conduction-band bottom by a hydrogen-like model.", "At a charge of +2, it has 6 S at 2.57 to 2.61 Å, where Pb had 6 S at 2.97 Å.", "In DD-RSH-CAM some of the charge is in a band at a charge of +1, so that state is left out.", "The defect's own relaxation in DD-RSH-CAM gained 0.01 eV at +2.", "Where Hf has a partly filled d or f shell, its levels are less sure, since its starting structures and spins come from semilocal functionals, and a hybrid too can misplace such a shell. No run was made at a negative charge, since the search stops where PBEsol shows no level of the defect's own for more electrons, so such a state isn't ruled out.", "These further numbers aren't settled. A state at a charge of +1 isn't counted, since some of the charge is in a band. If it is counted, then by DD-RSH-CAM's own states, at +2 and +1, (+2/+1) lies 0.25 eV inside the conduction band. The energy of so spread an electron depends on the cell. At its one k-point, the perfect crystal's lowest empty level lies 0.37 eV above the conduction-band bottom, and the electron gains up to 0.12 eV by exchange with itself.", "A shallow level's depth isn't the hybrid's own, since the model takes the mass and permittivity that the study in r²SCAN used."]}, "run_times": ["HSE06 single point, with a search for lower states, in our DFT code (54 atoms): 236 s on 8 vCPUs (AMD EPYC).", "HSE06 relaxation, with a search for lower states, in our DFT code, 3 runs (54 atoms): 85 to 480 s each on 8 vCPUs (AMD EPYC, Intel Xeon).", "HSE06 band edges of the host in our DFT code (2 atoms): 5 s on 16 vCPUs (AMD EPYC).", "DD-RSH-CAM single point, with a search for lower states, in our DFT code (54 atoms): 211 s on 8 vCPUs (AMD EPYC).", "DD-RSH-CAM relaxation, with a search for lower states, in our DFT code, 3 runs (54 atoms): 161 to 704 s each on 8 vCPUs (AMD EPYC, Intel Xeon).", "DD-RSH-CAM band edges of the host in our DFT code (2 atoms): 6 s on 16 vCPUs (AMD EPYC).", "HSE06 single point of a reference in our DFT code, 2 runs (1 to 2 atoms): 15 to 21 s each on 8 vCPUs (AMD EPYC).", "r²SCAN+rVV10 single point, with a search for lower states, in our DFT code, 2 runs (54 atoms): 29 to 61 s each on 8 vCPUs (AMD EPYC).", "r²SCAN+rVV10 single point of a reference in our DFT code, 2 runs (1 to 2 atoms): 2 to 22 s each on 8 vCPUs (AMD EPYC, Intel Xeon)."]}